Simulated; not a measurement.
{"material": "amorphous Zr₀.₈Sc₀.₂O₁.₉ on 4H-SiC", "family": "amorphous insulators on GaN and silicon carbide", "design": {"channel": "4H-SiC", "host": "Zr", "guest": "Sc", "share": 0.2, "nitrogen": 0}, "what": "one cell of amorphous Zr₀.₈Sc₀.₂O₁.₉", "formula": "Sc6Zr24O57", "method": "Quenched from the melt with the learned potential PET-MAD, which also gave the vibrations, and relaxed with its cell in r²SCAN (our DFT code). The gap with vibrations is from one snapshot, so its difference from the gap at rest is noisy. A gap is at Γ. It passes over one filled level for every 20 anions, and up to as many empty ones that are spread over fewer than ten atoms. The optical permittivity is from r²SCAN in VASP.", "check_against_measurements": {"summary": "Barriers for holes were compared with 18 photoemission values from three groups, mostly of simple oxides on GaN. A change of insulator within one group's values was 0.63 eV off, against 1.03 eV for predicting no change, but among the metal oxides alone it was hardly better than predicting no change. Barriers for electrons failed the same check (1.6 eV off, no better than no change), and oxynitrides, the interface's own dipole and the other properties are unchecked.", "properties": {"barrier for holes": {"bar": "missed, with an error in a change of 0.63 eV, where 0.5 was allowed and predicting no change gives 1.03", "least_change_taken_as_resolved": "0.65 eV"}}, "failed": {"barrier for electrons": "an error in a change of 1.63 eV, against a bar of 0.50 and 1.60 for predicting no change"}}, "known_limit": "Against 12 measured cases on GaN and SiC, ten of this method's conduction edges were within about 0.8 eV, as often high as low. MgO's was about 3 eV too low, and that of an oxide of Al and Ti 1.5 eV too high. So a change in the barrier for electrons between insulators was no better than predicting none.", "caveats": ["By our own rule, a cell is partly crystallised if its cations' strongest Bragg peak is over half a perfect crystal's. Glassy ones have 0.15 to 0.4 of it, and some lie between.", "The hybrid's gaps of these glasses can miss those of real films by about 2 eV either way. Silica's is 9.9 eV against a measured 8.9 (Afanas'ev and Stesmans, 2000), and MgO's barriers on GaN are 2.3 eV for holes and 0.1 for electrons, against a measured 1.2 and 2.8 (Supardan and colleagues, 2019)."], "quench_ps": 13.8, "partly_crystallised": false, "density_g_cm3": 4.919, "optical_permittivity_zz": 4.276, "gap_ev": {"r2scan": 4.166, "hse06": 5.246, "dielectric_dependent_pbe0": 5.861, "dielectric_dependent_pbe0_with_vibrations": 5.658}, "cations": {"Sc": {"anions_around": 6.0, "median_bond_angstrom": 2.126}, "Zr": {"anions_around": 6.5, "median_bond_angstrom": 2.127}}, "largest_force_left_ev_angstrom": 0.052, "structure_from_learned_potential": {"lattice_angstrom": [[10.488, 0.0, 0.0], [0.0, 10.488, 0.0], [0.0, 0.0, 10.488]], "sites_fractional": [["O", 0.9188, 0.0603, 0.1658], ["O", 0.1821, 0.988, 0.4027], ["Zr", 0.3568, 0.4409, 0.5468], ["O", 0.9163, 0.4964, 0.4509], ["Zr", 0.7926, 0.353, 0.7906], ["O", 0.8541, 0.4785, 0.9182], ["Zr", 0.4963, 0.7771, 0.9782], ["O", 0.2484, 0.9849, 0.6476], ["O", 0.4732, 0.0501, 0.7438], ["Zr", 0.2947, 0.2492, 0.1295], ["O", 0.8848, 0.6943, 0.7432], ["O", 0.4657, 0.6275, 0.2323], ["Zr", 0.5266, 0.7181, 0.3891], ["O", 0.6245, 0.7612, 0.8325], ["Sc", 0.7676, 0.9422, 0.4182], ["O", 0.9549, 0.2656, 0.3101], ["O", 0.3594, 0.7853, 0.4715], ["O", 0.3645, 0.203, 0.9517], ["O", 0.5263, 0.3214, 0.5219], ["O", 0.8471, 0.8272, 0.2713], ["O", 0.1675, 0.9034, 0.9044], ["O", 0.9475, 0.0073, 0.4476], ["O", 0.9504, 0.4262, 0.6975], ["O", 0.6841, 0.369, 0.3037], ["O", 0.5913, 0.8912, 0.3446], ["Sc", 0.9012, 0.1154, 0.6135], ["Zr", 0.0954, 0.8831, 0.5449], ["Zr", 0.0577, 0.1007, 0.297], ["Zr", 0.999, 0.8197, 0.8513], ["O", 0.9972, 0.7326, 0.4708], ["O", 0.635, 0.2298, 0.8136], ["O", 0.7209, 0.0359, 0.5872], ["Sc", 0.2619, 0.1349, 0.5076], ["O", 0.6483, 0.3121, 0.0637], ["O", 0.1525, 0.1635, 0.8464], ["O", 0.0749, 0.6048, 0.2141], ["Zr", 0.4276, 0.8971, 0.6118], ["Zr", 0.7999, 0.9041, 0.0964], ["Zr", 0.9936, 0.5956, 0.6176], ["O", 0.7085, 0.621, 0.3797], ["Zr", 0.5494, 0.1484, 0.9781], ["Sc", 0.5332, 0.0663, 0.3163], ["O", 0.1307, 0.7259, 0.6941], ["O", 0.1534, 0.4703, 0.5798], ["O", 0.9867, 0.9491, 0.685], ["O", 0.2715, 0.4817, 0.3709], ["O", 0.4567, 0.1525, 0.1733], ["O", 0.6974, 0.0754, 0.0753], ["Sc", 0.7625, 0.6419, 0.8939], ["O", 0.598, 0.5785, 0.9896], ["O", 0.4519, 0.0703, 0.4935], ["Zr", 0.7893, 0.2304, 0.189], ["O", 0.3816, 0.5353, 0.7158], ["O", 0.4441, 0.9656, 0.975], ["Zr", 0.8985, 0.6421, 0.3084], ["O", 0.177, 0.4474, 0.8474], ["O", 0.9265, 0.207, 0.7906], ["O", 0.762, 0.2841, 0.5951], ["O", 0.0764, 0.6471, 0.9391], ["O", 0.2162, 0.2304, 0.3343], ["O", 0.4124, 0.4116, 0.1442], ["O", 0.5198, 0.5547, 0.5103], ["O", 0.7154, 0.1088, 0.3325], ["Zr", 0.2793, 0.5539, 0.1909], ["O", 0.6892, 0.5113, 0.707], ["Zr", 0.5961, 0.4804, 0.1477], ["O", 0.3917, 0.7769, 0.7718], ["Zr", 0.2433, 0.6289, 0.8389], ["O", 0.6299, 0.8207, 0.0976], ["Zr", 0.6908, 0.4376, 0.4796], ["O", 0.5872, 0.7866, 0.5786], ["O", 0.3002, 0.2758, 0.6336], ["O", 0.0686, 0.2167, 0.5469], ["O", 0.8714, 0.753, 0.9987], ["Zr", 0.1151, 0.3185, 0.7249], ["Zr", 0.2959, 0.031, 0.8507], ["Zr", 0.999, 0.4974, 0.0509], ["Zr", 0.5462, 0.641, 0.6982], ["O", 0.3321, 0.6608, 0.0119], ["Sc", 0.0821, 0.375, 0.4124], ["O", 0.9282, 0.2868, 0.0481], ["O", 0.8397, 0.5262, 0.1637], ["O", 0.1509, 0.1158, 0.1131], ["O", 0.9028, 0.9751, 0.9321], ["Zr", 0.5875, 0.1681, 0.6298], ["O", 0.1702, 0.407, 0.1114], ["Zr", 0.0056, 0.1289, 0.9735]]}, "structure_after_r2scan": {"lattice_angstrom": [[10.443, 0.004, 0.265], [0.004, 10.627, 0.164], [0.265, 0.164, 10.264]], "sites_fractional": [["O", 0.9072, 0.0672, 0.1723], ["O", 0.181, 0.9916, 0.4006], ["Zr", 0.3604, 0.4414, 0.5474], ["O", 0.9232, 0.4994, 0.4513], ["Zr", 0.7832, 0.3587, 0.7978], ["O", 0.8447, 0.4866, 0.9197], ["Zr", 0.4911, 0.7766, 0.966], ["O", 0.2503, 0.9819, 0.6439], ["O", 0.4693, 0.0454, 0.7348], ["Zr", 0.2835, 0.2506, 0.1278], ["O", 0.888, 0.6985, 0.7584], ["O", 0.47, 0.6182, 0.2269], ["Zr", 0.539, 0.7161, 0.374], ["O", 0.6306, 0.758, 0.8201], ["Sc", 0.7615, 0.9356, 0.4406], ["O", 0.9489, 0.2666, 0.316], ["O", 0.3728, 0.791, 0.4586], ["O", 0.3633, 0.1966, 0.9473], ["O", 0.5299, 0.3272, 0.5246], ["O", 0.8595, 0.8326, 0.2821], ["O", 0.1665, 0.9075, 0.9123], ["O", 0.9422, 0.0052, 0.4552], ["O", 0.9444, 0.4256, 0.6973], ["O", 0.6811, 0.3767, 0.2942], ["O", 0.6154, 0.8862, 0.3174], ["Sc", 0.8986, 0.1179, 0.621], ["Zr", 0.0939, 0.8842, 0.5472], ["Zr", 0.0504, 0.1019, 0.3008], ["Zr", 0.0016, 0.8253, 0.8605], ["O", 0.9965, 0.7357, 0.4774], ["O", 0.6273, 0.2268, 0.8105], ["O", 0.7238, 0.0298, 0.6068], ["Sc", 0.2662, 0.134, 0.5013], ["O", 0.6574, 0.3042, 0.0523], ["O", 0.1496, 0.1632, 0.8431], ["O", 0.0886, 0.6111, 0.2174], ["Zr", 0.4311, 0.897, 0.6021], ["Zr", 0.7915, 0.9037, 0.1143], ["Zr", 0.9927, 0.5985, 0.6251], ["O", 0.7187, 0.6232, 0.3825], ["Zr", 0.5455, 0.147, 0.9837], ["Sc", 0.5461, 0.0585, 0.2944], ["O", 0.1354, 0.7275, 0.6931], ["O", 0.1545, 0.4752, 0.5841], ["O", 0.9891, 0.9529, 0.6945], ["O", 0.2776, 0.47, 0.37], ["O", 0.4474, 0.165, 0.1771], ["O", 0.6697, 0.0646, 0.1097], ["Sc", 0.7617, 0.6593, 0.9236], ["O", 0.5885, 0.5664, 0.9682], ["O", 0.4582, 0.0669, 0.4811], ["Zr", 0.7876, 0.2335, 0.2005], ["O", 0.3871, 0.5315, 0.72], ["O", 0.4454, 0.9616, 0.9773], ["Zr", 0.9103, 0.6483, 0.3072], ["O", 0.1606, 0.4453, 0.8558], ["O", 0.9194, 0.2116, 0.7978], ["O", 0.7653, 0.2797, 0.5926], ["O", 0.0775, 0.6487, 0.9401], ["O", 0.2091, 0.2283, 0.3287], ["O", 0.4046, 0.4106, 0.1223], ["O", 0.5204, 0.559, 0.5049], ["O", 0.7094, 0.1159, 0.3578], ["Zr", 0.2777, 0.554, 0.1893], ["O", 0.694, 0.5053, 0.6848], ["Zr", 0.584, 0.4664, 0.1315], ["O", 0.3964, 0.7715, 0.7686], ["Zr", 0.2437, 0.626, 0.8346], ["O", 0.6422, 0.7909, 0.073], ["Zr", 0.697, 0.4408, 0.4787], ["O", 0.5978, 0.7903, 0.5635], ["O", 0.2955, 0.2736, 0.6275], ["O", 0.0663, 0.2192, 0.5484], ["O", 0.8845, 0.7616, 0.0192], ["Zr", 0.1088, 0.3199, 0.7258], ["Zr", 0.2957, 0.0349, 0.8496], ["Zr", 0.0012, 0.4928, 0.0433], ["Zr", 0.5557, 0.6382, 0.6938], ["O", 0.3297, 0.6599, 0.0075], ["Sc", 0.0813, 0.3754, 0.4115], ["O", 0.9282, 0.2896, 0.0496], ["O", 0.8519, 0.5367, 0.1626], ["O", 0.1444, 0.1157, 0.1119], ["O", 0.8908, 0.9793, 0.9412], ["Zr", 0.5911, 0.1677, 0.6224], ["O", 0.1621, 0.4065, 0.126], ["Zr", 0.9975, 0.1286, 0.9757]]}, "run_times": ["r²SCAN and HSE06 on the channel's crystal in our DFT code (8 atoms): 8 s on 16 vCPUs (Intel Xeon).", "melt, quench and vibrations of the glass with PET-MAD, 6 runs (87 atoms): 1,671 to 1,768 s each on 4 vCPUs (AMD EPYC).", "r²SCAN relaxation of the glass in our DFT code, 6 runs (87 atoms): 64 to 250 s each on 16 vCPUs (AMD EPYC, Intel Xeon).", "levels of the glass in our DFT code, once with HSE06 and twice with dielectric-dependent PBE0, 6 runs (87 atoms): 143 to 413 s each on 16 vCPUs (AMD EPYC).", "melt and quench of the insulator on the channel with PET-MAD, 10 runs (267 atoms): 776 to 1,141 s each on 16 vCPUs (AMD EPYC, Intel Xeon).", "r²SCAN relaxation of the stack in our DFT code, 10 runs (363 atoms): 185 to 467 s each on 16 vCPUs (AMD EPYC, Intel Xeon)."]}